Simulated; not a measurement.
{"formula": "Mn3CrP6Te2O24", "space_group": "P1", "property": "Bader charges", "method": {"name": "r²SCAN+U (U = 1.7 eV on Mn and 1 eV on Cr), with Bader's analysis of the density", "program": "our DFT code", "known_error": "In our tests on over 100 crystals, our DFT code's and VASP's mean charges of an element differed by 0.01 e in the median, and by about 0.3 e at most, in perchlorates, where our DFT code's match a calculation with all the electrons."}, "notes": ["Sites are numbered by element in the order of the structure's list, and are given only where an element's atoms differ by 0.05 e or more.", "A Bader charge is not an oxidation state: in a salt it's usually smaller, and in an alloy it also counts how the atoms share the space.", "Our own script averages the atoms' charges, and gives any maximum of the density on a bond between two like atoms of a non-metal or metalloid to those atoms.", "The values leave out spin–orbit coupling.", "The remaining notes are on the crystal's structure and ground state.", "In our tests on oxides, the gap in r²SCAN with a U missed measured ones by 0.5 eV on average, and was about as often too wide as too narrow.", "r²SCAN+U can choose the wrong magnetic order, or give one to a crystal that really has none.", "With a U, an order of the d orbitals can distort a crystal far more than it really does."], "caution": "The crystal's structure or ground state is in some doubt; see the notes after the results.", "values": {"mean_charges_e": {"Mn": 1.71, "Cr": 2.02, "P": 3.88, "Te": 2.57, "O": -1.48}, "charges_of_unlike_sites_e": {"Mn1": 1.58, "Mn2": 1.96, "Mn3": 1.6, "O1": -1.54, "O2": -1.52, "O3": -1.5, "O4": -1.54, "O5": -1.46, "O6": -1.54, "O7": -1.48, "O8": -1.46, "O9": -1.41, "O10": -1.38, "O11": -1.47, "O12": -1.41, "O13": -1.48, "O14": -1.44, "O15": -1.48, "O16": -1.51, "O17": -1.5, "O18": -1.55, "O19": -1.51, "O20": -1.4, "O21": -1.52, "O22": -1.49, "O23": -1.54, "O24": -1.46}, "mean_basin_volumes_Å3": {"Mn": 11.4, "Cr": 7.6, "P": 2.8, "Te": 17.8, "O": 15.4}}, "structure": {"cell": {"a": 7.879, "b": 8.143, "c": 9.277, "alpha": 93.79, "beta": 112.74, "gamma": 117.62}, "sites": [["Mn", "1a", 0, 0, 0], ["Mn", "1a", 0.1423, 0.4569, 0.6098], ["Mn", "1a", 0.8282, 0.7535, 0.6252], ["Cr", "1a", 0.7572, 0.292, 0.0504], ["P", "1a", 0.2472, 0.6683, 0.3544], ["P", "1a", 0.3033, 0.8991, 0.9108], ["P", "1a", 0.6099, 0.523, 0.7984], ["P", "1a", 0.6775, 0.3986, 0.3424], ["P", "1a", 0.8678, 0.1783, 0.7586], ["P", "1a", 0.9238, 0.0741, 0.2958], ["Te", "1a", 0.3963, 0.1276, 0.5088], ["Te", "1a", 0.4781, 0.6486, 0.1527], ["O", "1a", 0.019, 0.1645, 0.4758], ["O", "1a", 0.0702, 0.503, 0.2012], ["O", "1a", 0.1037, 0.104, 0.2519], ["O", "1a", 0.1184, 0.7684, 0.7402], ["O", "1a", 0.209, 0.8344, 0.3802], ["O", "1a", 0.2346, 0.9526, 0.0276], ["O", "1a", 0.3164, 0.6071, 0.5089], ["O", "1a", 0.3802, 0.4543, 0.7732], ["O", "1a", 0.4018, 0.77, 0.988], ["O", "1a", 0.4556, 0.7728, 0.3228], ["O", "1a", 0.4769, 0.0721, 0.8905], ["O", "1a", 0.5261, 0.2024, 0.3675], ["O", "1a", 0.6003, 0.4265, 0.6403], ["O", "1a", 0.6192, 0.0733, 0.63], ["O", "1a", 0.6211, 0.3626, 0.1637], ["O", "1a", 0.6281, 0.5543, 0.3833], ["O", "1a", 0.7344, 0.4786, 0.9419], ["O", "1a", 0.7364, 0.7405, 0.8192], ["O", "1a", 0.7709, 0.1245, 0.1848], ["O", "1a", 0.7809, 0.8387, 0.2534], ["O", "1a", 0.8898, 0.2049, 0.933], ["O", "1a", 0.9119, 0.4698, 0.454], ["O", "1a", 0.9436, 0.0419, 0.7382], ["O", "1a", 0.9947, 0.374, 0.7369]], "relaxed_in": "r²SCAN+U (U = 1.7 eV on Mn and 1 eV on Cr)", "starting_structure": "a calculated one from the Materials Project"}, "ground_state": {"method": "r²SCAN+U", "program": "our DFT code", "energy_above_hull_meV_per_atom": 54, "magnetic_order": "ferrimagnetic", "kind_of_order_is_decided_in_this_method": false}, "notes_on_the_results": {"notes": ["The remaining notes are on the crystal's structure and ground state.", "The crystal's relaxation began in space group R3 with 36 atoms in the primitive cell, and didn't keep that symmetry.", "The magnetic order is undecided, since the lowest states are too close to rank with confidence.", "Against the structure on which the magnetic orders were first compared, the lowest one's relaxation strains the crystal by up to 4.7% and shifts atoms by up to 1.57 Å."]}, "run_times": {"this_property": ["Our DFT code, r²SCAN+U single point with Bader charges (36 atoms, 80 k-points, spin-polarised): 2.8 min on 16 vCPUs (AMD EPYC)."]}}